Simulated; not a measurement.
{"formula": "MnCr2TeO8", "space_group": "Cmmm", "property": "band gap", "method": {"name": "HSE06, without phonons or spin–orbit coupling, but for the values that name the coupling", "program": "dft", "known_error": "In our tests on 44 magnetic insulators of 3d metals, HSE06 missed the measured gap, mostly an edge of absorption, by 0.7 eV on average, and was usually too wide."}, "notes": ["Whether the gap is direct is judged in the zone of the magnetic cell, which is twice as large as the crystal's primitive cell and folds its bands.", "HSE06 can hold up moments and open a false gap in a compound that is really a metal, as many with one d electron or a mixed valence are.", "That is with the moments along c, and is only an estimate, since a magnet's band edges may be other states in the two methods.", "The remaining notes are on the crystal's structure and ground state.", "r²SCAN+U can choose the wrong magnetic order, or give one to a crystal that really has none."], "caution": "The crystal's structure or ground state is in some doubt; see the notes after the results.", "structure": {"cell": {"a": 6.288, "b": 6.47, "c": 5.986}, "sites": [["Mn", "2a", 0, 0, 0], ["Cr", "4l", 0, 0.5, 0.2406], ["Te", "2d", 0, 0, 0.5], ["O", "4g", 0.2971, 0, 0], ["O", "4h", 0.302, 0, 0.5], ["O", "8n", 0, 0.1908, 0.2499]], "relaxed_in": "r²SCAN+U (U = 1.7 eV on Mn and 1 eV on Cr)", "starting_structure": "a calculated one from the Alexandria database"}, "values": {"band_gap_eV": 1.49, "gap_type": "indirect", "least_direct_gap_eV": 1.83, "band_gap_with_spin_orbit_eV": 1.49, "sizes_of_the_largest_moments_within_atomic_spheres_μB": {"Mn": 2.58, "Cr": 2.38}}, "ground_state": {"method": "r²SCAN+U", "program": "dft", "energy_above_hull_meV_per_atom": 36, "band_gap_eV": 0.3, "band_gap_with_spin_orbit_eV": 0.3, "magnetic_order": "antiferromagnetic"}, "notes_on_the_results": {"notes": ["Spin–orbit coupling doesn't change the gap in r²SCAN+U on this structure, and so is taken not to change HSE06's.", "The remaining notes are on the crystal's structure and ground state.", "In rougher runs, whose k-points may differ, another magnetic order has nearly the lowest one's energy, and a gap in r²SCAN+U that is about 0.3 eV wider."]}, "run_times": {"this_property": ["HSE06 single point with band energies, 2 runs (24 atoms, 36 k-points, spin-polarised): 50 s (bands at 7 k-points) and 64 s (bands at 4 k-points) on 16 vCPUs (AMD EPYC)."]}}